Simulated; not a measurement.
{"formula": "RhZn13", "space_group": "C2/m", "property": "electric field gradients and quadrupole couplings", "method": {"name": "r²SCAN", "program": "dft", "known_error": "In our tests on 74 crystals, 83 quadrupole couplings of various elements lay typically 10% from the measured ones, and within 25% four times in five, though small ones can be far off."}, "notes": ["The gradients are for atoms at rest. Vzz is the tensor's principal value of largest size. A coupling is the size of eQVzz/h, for the isotope's tabulated quadrupole moment Q (Stone, IAEA, INDC(NDS)-0833, 2021). A site's number counts its element's sites in the structure's order."], "caution": "Some of these results are doubtful; see the notes after them.", "values": {"sites": {"Rh": {"Vzz_1e21_V_per_m2": -1.04, "asymmetry": 0.44}, "Zn1": {"Vzz_1e21_V_per_m2": -10.0, "asymmetry": 0.35, "Vzz_axis": "along c (towards a neighbouring Rh)", "isotope": "67Zn", "quadrupole_coupling_size_MHz": 29.5, "highest_NQR_line_MHz": 8.65}, "Zn2": {"Vzz_1e21_V_per_m2": -5.77, "asymmetry": 0.34, "Vzz_axis": "towards a neighbouring Rh", "isotope": "67Zn", "quadrupole_coupling_size_MHz": 17.0, "highest_NQR_line_MHz": 5.0}, "Zn3": {"Vzz_1e21_V_per_m2": 2.01, "asymmetry": 0.01, "Vzz_axis": "at 68° to its shortest bond (to Zn)", "isotope": "67Zn", "quadrupole_coupling_size_MHz": 5.92, "highest_NQR_line_MHz": 1.78}, "Zn4": {"Vzz_1e21_V_per_m2": -5.41, "asymmetry": 0.6, "Vzz_axis": "towards a neighbouring Rh", "isotope": "67Zn", "quadrupole_coupling_size_MHz": 16.0, "highest_NQR_line_MHz": 4.51}, "Zn5": {"Vzz_1e21_V_per_m2": -5.4, "asymmetry": 0.41, "Vzz_axis": "towards a neighbouring Rh", "isotope": "67Zn", "quadrupole_coupling_size_MHz": 15.9, "highest_NQR_line_MHz": 4.63}}}, "structure": {"cell": {"a": 10.762, "b": 7.434, "c": 5.082, "beta": 101.08}, "sites": [["Rh", "2a", 0, 0, 0], ["Zn", "2c", 0, 0, 0.5], ["Zn", "4i", 0.2229, 0, 0.8637], ["Zn", "4i", 0.388, 0, 0.5697], ["Zn", "8j", 0.0799, 0.3042, 0.8237], ["Zn", "8j", 0.1798, 0.1815, 0.3022]], "relaxed_in": "r²SCAN", "starting_structure": "a calculated one from the Materials Project"}, "ground_state": {"method": "r²SCAN", "program": "dft", "energy_above_hull_meV_per_atom": 0, "magnetic_order": "none"}, "notes_on_the_results": {"notes": ["At Rh, a coarser mesh of k-points may change the gradient by up to a quarter, or by 0.04 × 10²¹ V/m² where it is small."]}, "run_times": {"this_property": ["r²SCAN single point with electric field gradients, 2 runs (14 atoms): 14 s (480 k-points) and 30 s (1,000 k-points) on 16 vCPUs (AMD EPYC)."]}}